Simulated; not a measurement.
{"formula": "Ca2Fe2O5", "space_group": "Fmmm", "property": "electric field gradients and quadrupole couplings", "method": {"name": "r²SCAN+U (U = 2.5 eV on Fe)", "program": "dft", "known_error": "In our tests on 74 crystals, none a known magnet or with a U, 83 quadrupole couplings lay typically 10% from the measured ones, but small ones can be far off, and in four salts with nearly degenerate d orbitals Fe's Mössbauer splittings were mostly 1.6 to 3 times too large."}, "notes": ["The gradients are for atoms at rest. Vzz is the tensor's principal value of largest size. A coupling is the size of eQVzz/h, for the isotope's tabulated quadrupole moment Q (Stone, IAEA, INDC(NDS)-0833, 2021). A site's number counts its element's sites in the structure's order.", "The gradients are those of the magnetic state, whose order, uneven filling of the orbitals or slight distortion can give a site a gradient or an asymmetry that the structure's symmetry forbids. Where it makes a site's atoms differ, the largest is given. An NQR line leaves out the hyperfine field of that order, which would split it.", "The remaining notes are on the crystal's structure and ground state.", "In our tests on oxides, the gap in r²SCAN with a U missed measured ones by 0.5 eV on average, and was about as often too wide as too narrow.", "r²SCAN+U can choose the wrong magnetic order, or give one to a crystal that really has none."], "caution": "Some of these results are doubtful; see the notes after them.", "values": {"sites": {"Ca": {"Vzz_1e21_V_per_m2": 1.41, "asymmetry": 0.61, "isotope": "43Ca", "quadrupole_coupling_size_MHz": 1.39, "highest_NQR_line_MHz": 0.286}, "Fe1": {"Vzz_1e21_V_per_m2": 6.58, "asymmetry": 0.29}, "Fe2": {"Vzz_1e21_V_per_m2": 9.32, "asymmetry": 0.76}, "O1": {"Vzz_1e21_V_per_m2": 4.41, "asymmetry": 0.06, "Vzz_axis": "along b (towards a neighbouring Fe)", "isotope": "17O", "quadrupole_coupling_size_MHz": 2.73, "highest_NQR_line_MHz": 0.818}, "O2": {"Vzz_1e21_V_per_m2": 3.84, "asymmetry": 0.98, "isotope": "17O", "quadrupole_coupling_size_MHz": 2.37, "highest_NQR_line_MHz": 0.63}, "O3": {"Vzz_1e21_V_per_m2": 4.07, "asymmetry": 0.14, "Vzz_axis": "along a (towards a neighbouring Fe)", "isotope": "17O", "quadrupole_coupling_size_MHz": 2.52, "highest_NQR_line_MHz": 0.753}, "O4": {"Vzz_1e21_V_per_m2": 4.34, "asymmetry": 0.25, "Vzz_axis": "at 21° to its shortest bond (to Fe)", "isotope": "17O", "quadrupole_coupling_size_MHz": 2.69, "highest_NQR_line_MHz": 0.796}}}, "structure": {"cell": {"a": 7.761, "b": 7.921, "c": 14.671}, "sites": [["Ca", "16m", 0, 0.2218, 0.1441], ["Fe", "8d", 0.25, 0, 0.25], ["Fe", "8g", 0.3177, 0, 0], ["O", "8f", 0.25, 0.25, 0.25], ["O", "8h", 0, 0.3304, 0], ["O", "8i", 0, 0, 0.2704], ["O", "16n", 0.2011, 0, 0.1093]], "relaxed_in": "r²SCAN+U (U = 2.5 eV on Fe)", "starting_structure": "a calculated one from the Materials Project"}, "ground_state": {"method": "r²SCAN+U", "program": "dft", "energy_above_hull_meV_per_atom": 18, "magnetic_order": "antiferromagnetic"}, "notes_on_the_results": {"notes": ["By Löwdin's projections, O1's p orbital along the axis of Vzz holds 1.66 electrons, and the two across it 1.75 each on average; O3's p orbital along the axis of Vzz holds 1.67 electrons, and the two across it 1.75 each on average; O4's p orbital along the axis of Vzz holds 1.65 electrons, and the two across it 1.74 each on average. These counts move charge from anions to cations, so they compare only between sites with like neighbours, and to about 0.03 electron. In our tests an imbalance of under 0.2 electron followed the gradient poorly.", "Where the asymmetry is near 1, Vzz's sign and axis say little.", "The remaining notes are on the crystal's structure and ground state.", "The crystal's relaxation began in space group C2/m with 18 atoms in the primitive cell, and ended within 0.03 Å of the higher symmetry of space group Fmmm.", "The crystal lies 18 meV per atom above another structure of this formula, a measured one (COD 7229416) in space group Pnma."]}, "run_times": {"this_property": ["r²SCAN+U single point with electric field gradients (36 atoms, 100 k-points, spin-polarised): 49 s on 16 vCPUs (AMD EPYC).", "r²SCAN+U single point (36 atoms, 100 k-points, spin-polarised): 68 s on 16 vCPUs (AMD EPYC).", "Together these used 31 vCPU-minutes."]}}